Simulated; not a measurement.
{"formula": "CsYBe2Cl8", "space_group": "R-3", "property": "spin–orbit splittings at the band edges", "method": {"name": "r²SCAN with spin–orbit coupling", "program": "dft", "known_error": "In our tests on 11 semiconductors with no atom heavier than tellurium, r²SCAN's split-off energies were typically 5% under the measured ones (in Carrier and Wei, arXiv:cond-mat/0403409), while its gaps are usually too narrow, and its spin splittings have had only one test against measurement (Sakano et al., arXiv:1205.3005)."}, "notes": ["The bands, and so the gap, were made self-consistent with spin–orbit coupling, with no atom moved.", "The crystal has an inversion, which with time reversal keeps every level twofold, so no band's spins are split.", "Coordinates of k are in the reciprocal axes of the conventional cell.", "The remaining notes are on the crystal's structure and ground state.", "The gap of a halide in r²SCAN+rVV10 is typically 25 to 35% too narrow, by our tests."], "caution": "The crystal's structure or ground state is in some doubt; see the notes after the results.", "values": {"r²SCAN_gap_without_the_coupling_eV": 4.45, "r²SCAN_gap_with_the_coupling_eV": 4.39, "valence_top_at": "Γ", "conduction_bottom_at": "zone-boundary point k = (0, 0.5, 1)", "valence_spin_splitting_meV": 0, "valence_spin_splitting_coefficient_α_eV_Å": 0, "conduction_spin_splitting_meV": 0, "conduction_spin_splitting_coefficient_α_eV_Å": 0}, "structure": {"cell": {"a": 6.188, "c": 27.311}, "sites": [["Cs", "3a", 0, 0, 0], ["Y", "3b", 0, 0, 0.5], ["Be", "6c", 0, 0, 0.2502], ["Cl", "6c", 0, 0, 0.3209], ["Cl", "18f", -0.0051, 0.3102, 0.2231]], "relaxed_in": "r²SCAN+rVV10", "starting_structure": "a calculated one from the Alexandria database"}, "ground_state": {"method": "r²SCAN+rVV10", "program": "dft", "energy_above_hull_meV_per_atom": 28, "magnetic_order": "none"}, "notes_on_the_results": {"notes": ["Without the coupling, neither edge is a threefold level that lies clear of the other bands, so no split-off energy is given.", "The remaining notes are on the crystal's structure and ground state.", "The crystal's relaxation moved far from the starting structure."]}, "run_times": {"this_property": ["r²SCAN single point, 2 runs (12 atoms): 9 s (32 k-points) and 20 s (196 k-points) on 4 vCPUs (Intel Xeon).", "r²SCAN single point with band energies, 4 runs (12 atoms, 32 k-points): from 7 s (bands at 15 k-points) to 24 s (bands at 51 k-points) on 4 vCPUs (Intel Xeon), summing to 54 s.", "r²SCAN+SOC single point with band energies (12 atoms, 32 k-points, with a search for the band edges over many further k-points): 13 s on 16 vCPUs (Intel Xeon).", "Together these used 9.0 vCPU-minutes."]}}